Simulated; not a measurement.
{"formula": "Cs2Co2PdSe4", "space_group": "Fmmm", "property": "magnetic ordering temperature, exchange couplings and magnons", "method": {"name": "r²SCAN+rVV10 fit to collinear orders' energies, with a classical Monte Carlo", "program": "The DFT code and UppASD 6.0.2", "known_error": "On insulators in our tests, it came within a quarter of the measured ordering temperature for 8 of 17, and was mostly too high."}, "notes": ["These values belong to the calculated collinear order, which may well not be the real one, and another order would have others.", "The couplings are from the energies of collinear orders, with the relaxed crystal held. 14 runs were made, in cells of up to 18 atoms. The k-meshes have 48 to 96 points.", "The Curie–Weiss temperature is much rougher than an ordering temperature, and can have the wrong sign where couplings compete.", "A coupling's neighbours are the number of such pairs that an atom of its first site has, on average.", "With the same couplings, quantum spins S would have mean-field and Curie–Weiss temperatures (S + 1)/S times as large as these classical ones.", "The remaining notes are on the crystal's structure and ground state.", "r²SCAN's large moments can open a gap in a chalcogenide or pnictide of Fe, Co or Ni that is really a metal, as FeSe is, though a real gap may also be over twice as wide.", "r²SCAN+rVV10 can choose the wrong magnetic order, or give one to a crystal that really has none."], "caution": "Some of these results are doubtful; see the notes after them.", "values": {"neel_temperature_K": 55, "mean_field_temperature_K": 175, "curie_weiss_temperature_K": -58, "model_keeps_the_order": true, "magnon_bandwidth_meV": 121, "fastest_magnon_speed_km_per_s": 48, "mean_spins_with_what_they_induce_μB": {"Co": 1.0}, "chief_couplings": [{"pair": "Co–Co", "distance_Å": 3.1, "neighbours": 2, "spins": "opposed", "J_meV": -13.7}, {"pair": "Co–Co", "distance_Å": 5.4, "neighbours": 2, "spins": "opposed", "J_meV": -1.4}, {"pair": "Co–Co", "distance_Å": 6.19, "neighbours": 2, "spins": "parallel", "J_meV": 7.6}]}, "structure": {"cell": {"a": 6.191, "b": 10.795, "c": 14.457}, "sites": [["Cs", "8i", 0, 0, 0.3386], ["Co", "8e", 0.25, 0.25, 0], ["Pd", "4a", 0, 0, 0], ["Se", "16m", 0, 0.1755, 0.1097]], "relaxed_in": "r²SCAN+rVV10", "starting_structure": "a calculated one, made by putting other elements into a structure from the Materials Project or the Crystallography Open Database and relaxing it with the learned potential PET-OMat"}, "ground_state": {"method": "r²SCAN+rVV10", "program": "dft", "energy_above_hull_meV_per_atom": 59, "magnetic_order": "antiferromagnetic"}, "notes_on_the_results": {"notes": ["They are fitted to E = −Σ J e·e over pairs of unit vectors, so a positive J favours parallel spins. There are 6 couplings, out to 7.2 Å, which take in those of longer bonds. Of the couplings, 3 are too small to tell from none, and taken as none. The fit misses the energies by 0.60 meV per spin, where those energies span 30 meV per spin. So large a misfit could hide weak couplings that matter, so the results are rough.", "All of one atom's couplings add up to: Co +45.3 meV. In such a sum each counts as positive where it favours this order. In the model, parallel spins lie 30 meV per spin above this order, with the structure held.", "In the model this order is stable against every small turn, so no spiral, canting or other order lies lower.", "In one direction its order has next to no stiffness, since its layers or chains are hardly coupled or since couplings cancel, and a lone layer or chain of such spins never quite orders. So the Monte Carlo's figure is only an estimate: the temperature at which the order spreads across the finite sample that was simulated, or across one of its layers. Whether and where the real crystal orders would depend on its anisotropy and on quantum fluctuations, which are left out.", "The magnons are from linear spin-wave theory without anisotropy. The long waves' speed in the slowest direction couldn't be settled.", "The remaining notes are on the crystal's structure and ground state.", "Against the structure on which the magnetic orders were first compared, the lowest one's relaxation strains the crystal by up to 1.8%."]}, "run_times": {"this_property": ["r²SCAN+rVV10 single point, 13 runs (spin-polarised): from 17 s (9 atoms, 96 k-points) to 67 s (18 atoms, 48 k-points) on 16 vCPUs, summing to 7.4 min.", "r²SCAN+rVV10 single point (9 atoms, 96 k-points, spin-polarised): 41 s on 4 vCPUs (Intel Xeon).", "UppASD, classical Heisenberg Monte Carlo temperature scan with the model's ground state and spin waves (2 spins and 6 couplings per cell, supercells of some thousands of spins): 19 s on 16 vCPUs (Intel Xeon).", "Together these used 2.1 vCPU-hours."]}}